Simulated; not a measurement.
{"formula": "La2RhSi", "space_group": "Amm2", "property": "Bader charges", "method": {"name": "r²SCAN, with Bader's analysis of the density", "program": "our DFT code", "known_error": "In our tests on over 100 crystals, our DFT code's and VASP's mean charges of an element differed by 0.01 e in the median, and by about 0.3 e at most, in perchlorates, where our DFT code's match a calculation with all the electrons."}, "notes": ["A Bader charge is not an oxidation state: in a salt it's usually smaller, and in an alloy it also counts how the atoms share the space.", "Our own script averages the atoms' charges, and gives any maximum of the density on a bond between two like atoms of a non-metal or metalloid to those atoms.", "Electrons between the atoms, as in an electride, count as an atom's unless the density has a maximum there."], "structure": {"cell": {"a": 4.297, "b": 4.497, "c": 10.39}, "sites": [["La", "2a", 0, 0, 0], ["La", "2b", 0.5, 0, 0.288], ["Rh", "2a", 0, 0, 0.7143], ["Si", "2b", 0.5, 0, 0.5886]], "relaxed_in": "r²SCAN", "starting_structure": "a calculated one from the Alexandria database"}, "values": {"mean_charges_e": {"La": 1.28, "Rh": -1.46, "Si": -1.11}, "mean_basin_volumes_Å3": {"La": 24.2, "Rh": 26.6, "Si": 25.3}}, "ground_state": {"method": "r²SCAN", "program": "our DFT code", "energy_above_hull_meV_per_atom": 49, "magnetic_order": "none"}, "run_times": {"this_property": ["Our DFT code, r²SCAN single point with Bader charges (4 atoms, 2,200 k-points): 42 s on 4 vCPUs (AMD EPYC)."]}}